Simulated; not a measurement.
{"what": "The passage of one Ru atom through monolayer 1H-WS₂ with a vacancy of one W and three of its S neighbours (cut from the upper face).", "series": ["Metals through monolayer 1H-WS₂ with a vacancy of one W and three of its S neighbours (cut from the upper face) (the metal changes)", "Ru through openings in monolayer 1H-WS₂ (the opening changes)"], "method": "Plane-wave PAW DFT in our DFT code, with a smooth cutoff about 450 eV, Gaussian smearing of 0.01 eV, a dipole correction and a search for lower electronic states at each minimum and top. Structures, and every value that names no other method, are from r²SCAN+rVV10 on Γ alone, at its own lattice constant. The values of HSE06+rVV10, rev-vdW-DF2, RPBE are single points at those structures, and not their own minima or saddles. HSE06's rVV10 has our DFT code's own fitted damping. RPBE has no dispersion. Each value under energies includes the change that r²SCAN+rVV10 gave on a Γ-centred 3×3 k-mesh. The periodic cell is neutral, with one guest, and the sheet free-standing, with no substrate, metal film or field. Energies are static, with no zero-point or thermal terms, and with collinear spin and no spin–orbit coupling.", "search": "The learned potential PET-MAD-S 1.6 proposed the structures: it dropped the atom on up to ten spots of each face (or of one, where they're alike) and put it at 16 random places in the sheet, all within 2.4 Å of the defect's middle. The minima and tops given here were then relaxed in r²SCAN+rVV10, with every atom free and the cell fixed, the tops by a climbing elastic band. The atom was also dropped into the widest channel in r²SCAN+rVV10 itself. The path is the lowest over all those hops, which may be joined through copies by symmetry. Hops that looked far lower than the highest weren't climbed. No path was tried on which the atom stays behind in place of one of the sheet's, so a lower route may exist.", "lab_check": "The barriers are unchecked, as we found no measured one for a metal's passage through a known opening. Against related measurements, mostly on supported sheets or bulk crystals, r²SCAN+rVV10 missed two of our marks. Taking a top under the free atom's energy plus 0.3 eV as passable, it gave 4 of 5 reported outcomes (3 of them inferred with DFT's help), but not the only one that was blocked, Au at bilayer silica. For K on graphene it gave a binding 46% (0.46 eV) stronger, and a height just over 7% lower, than those on graphite, against marks of 25% and 7%. It met our marks on 6 bond lengths in graphene's holes (1.2% off on average; 4 are EXAFS fits of N-doped carbon powders) and on adatoms' sites and magnetism (5 of 6 right, but not Co's site).", "known_errors": "The search can miss a lower path or minimum. A second one, with other random starts and twice the effort, moved 5 of 58 random cases' barriers by over 0.1 eV: one down by 0.4 eV (53%), and four up by 8 to 14%. Another learned potential led DFT to a barrier over 0.1 eV lower in 2 of 27 (by 4 to 5%), and to such a deeper minimum in 1 of 28 (by 7% of its binding). Cells about twice as large moved 10 barriers by 0.05 eV on average (1.5% of their mean, but 45% of the smallest), and their binding energies by up to 7%, though the cases that depend most on the k-mesh weren't among them. In 4 cases VASP, on the same structures, differed by up to 0.02 eV in the barrier (at most 8%) and up to 0.13 eV in the binding energy (29% of that one).", "definitions": "A minimum counts if the guest has pulled none of the sheet's atoms from its place and lies within 3.2 Å of the defect's axis, or else only where no other was found. A landing is the lowest such one that an atom dropped from that side relaxed into, which can lie within the sheet, or at which the proposed paths stopped at over 2.1 Å from the middle on that side, if the way from there has the same top. A barrier is the path's top over that landing, so it leaves out the energy to get away again afterwards. The binding energy is the free atom's and the empty sheet's, less that of the deepest minimum that counts, which needn't lie on the path. A height is over the sheet's middle plane, as that lies about the atom. The solid metal is hcp Ru.", "empty_sheet": {"cell": "W26S51", "unstrained_lattice_constant_A": 3.17, "faces_are_alike": false, "widest_straight_channel_radius_to_the_nuclei_A": 1.7, "cell_moment_muB": {"r²SCAN+rVV10": 0.0, "HSE06+rVV10": 0.0, "rev-vdW-DF2": 0.0, "RPBE": 0.0}, "highest_filled_and_lowest_empty_level_from_the_upper_vacuum_eV": {"r²SCAN+rVV10": [-5.67, -4.69], "HSE06+rVV10": [-5.92, -4.55]}, "about": "This is the lowest form that was found from starts near the plain cut. One whose atoms have hopped to other sites could be lower.", "largest_move_as_the_opening_relaxed_A": 2.45, "rebuilt": "Its lowest form that was found, which is used here, has moved one S from a height of -1.6 to 0.8 Å."}, "free_atom_moment_muB": {"r²SCAN+rVV10": 4.0, "HSE06+rVV10": 4.0, "rev-vdW-DF2": 4.0, "RPBE": 4.0}, "outcome": "From above the atom relaxes as far as it does from below, so no barrier was found on the way in. What holds it back is the depth of its minimum. From below, another drop stopped further out, at a height of -2.3 Å and 4.6 eV higher in r²SCAN+rVV10, and the hop in from there wasn't climbed. In r²SCAN+rVV10 the opening holds the atom 4.9 eV more tightly than the perfect sheet does, so getting away costs more than passing.", "energies": {"barrier_from_above_eV": {"r²SCAN+rVV10": 0.0}, "barrier_from_below_eV": {"r²SCAN+rVV10": 0.0}, "binding_energy_eV": {"r²SCAN+rVV10": 7.46, "HSE06+rVV10": 7.08, "rev-vdW-DF2": 7.92, "RPBE": 6.89}, "deepest_minimum_over_the_solid_metal_eV": {"r²SCAN+rVV10": -0.78}, "deepest_minimum_over_an_adatom_on_the_perfect_sheet_eV": {"r²SCAN+rVV10": -4.93, "HSE06+rVV10": -4.86, "rev-vdW-DF2": -5.05, "RPBE": -4.96}}, "agreement": {"binding_energy": "The 4 functionals span 1.03 eV (14% of r²SCAN+rVV10's value), and agree on the sign."}, "landing_from_above": {"height_A": -0.04, "nearest_neighbours_A": {"S": [2.29, 2.29, 2.31], "W": [2.84, 2.84, 3.12, 3.12]}, "guest_hirshfeld_moment_muB": 0.43, "guest_bader_charge_e": 0.16, "largest_move_of_a_sheet_atom_A": 0.57, "cell_moment_muB": {"r²SCAN+rVV10": 2.0, "HSE06+rVV10": 2.0, "rev-vdW-DF2": 2.0, "RPBE": 2.0}, "highest_filled_and_lowest_empty_level_from_the_upper_vacuum_eV": {"r²SCAN+rVV10": [-5.56, -5.14], "HSE06+rVV10": [-5.87, -5.03]}}, "structures": {"about": "Cartesian positions in Å, from r²SCAN+rVV10, of the guest and of 24 of the sheet's atoms about its way.", "cell": [[14.265, 8.236, 0.0], [-14.265, 8.236, 0.0], [0.0, 0.0, 17.0]], "empty": ["W 3.17 0.02 -0.01", "S -2.96 1.71 1.44", "S -3.17 1.83 -1.69", "S 1.16 -0.67 0.84", "W -1.57 2.78 -0.19", "S 0.06 1.61 -1.25", "S -1.55 4.51 1.47", "S -1.60 4.61 -1.67", "W 1.62 2.80 -0.10", "S 3.09 1.85 1.53", "S 3.17 1.78 -1.62", "S 1.56 4.56 1.51", "S 1.63 4.58 -1.64", "W -1.62 -2.80 -0.10", "S -0.05 -3.60 1.53", "S 0.05 -3.64 -1.62", "W 1.57 -2.75 -0.01", "S 3.10 -3.64 1.56", "S -3.17 -3.63 1.51", "S -3.15 -3.70 -1.64", "S -4.68 -0.91 1.47", "S -4.79 -0.91 -1.67", "W -3.19 -0.04 -0.19", "S -1.36 -0.86 -1.25"], "landing_from_above": ["Ru -0.25 0.14 -0.05", "W 3.10 -0.01 0.02", "S -2.95 1.70 1.44", "S -3.16 1.82 -1.68", "S 1.31 -0.76 1.39", "W -1.49 2.69 -0.17", "S 0.05 1.73 -1.67", "S -1.52 4.47 1.46", "S -1.59 4.57 -1.66", "W 1.52 2.71 -0.12", "S 3.06 1.84 1.53", "S 3.13 1.74 -1.60", "S 1.53 4.51 1.48", "S 1.61 4.55 -1.65", "W -1.59 -2.67 -0.12", "S -0.06 -3.56 1.53", "S 0.05 -3.58 -1.60", "W 1.56 -2.68 0.02", "S 3.10 -3.63 1.58", "S -3.14 -3.58 1.48", "S -3.14 -3.67 -1.65", "S -4.63 -0.91 1.46", "S -4.75 -0.90 -1.66", "W -3.08 -0.05 -0.17", "S -1.47 -0.91 -1.67"]}, "run_times": ["relaxation with r²SCAN+rVV10 in our DFT code (3 atoms): 5 s on 8 vCPUs (AMD EPYC).", "starting structures, relaxed by the learned potential PET-MAD-S 1.6 (77 atoms): 60 s on 4 vCPUs (AMD EPYC).", "r²SCAN+rVV10 relaxations in our DFT code, with searches for lower electronic states, 32 runs (77 to 78 atoms): 67 to 2,050 s each on 16 vCPUs (AMD EPYC, Intel Xeon).", "a search for resting places and paths, by the learned potential PET-MAD-S 1.6 (78 atoms): 349 s on 8 vCPUs (AMD EPYC).", "single points in our DFT code, with searches for lower electronic states, by r²SCAN+rVV10, rev-vdW-DF2, RPBE, 4 runs (1 to 78 atoms): 30 to 2,342 s each on 16 vCPUs (AMD EPYC, Intel Xeon).", "HSE06+rVV10 single point in our DFT code, started from r²SCAN+rVV10's, with searches for lower electronic states, 3 runs (1 to 78 atoms): 26 to 58 s each on one H200.", "HSE06+rVV10 single point in our DFT code, started from r²SCAN+rVV10's, with searches for lower electronic states (78 atoms): 2,878 s on 16 vCPUs (Intel Xeon).", "r²SCAN+rVV10 relaxation of the solid metal in our DFT code (2 atoms): 10 s on 8 vCPUs (AMD EPYC)."]}